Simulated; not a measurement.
{"formula": "InAs", "space_group": "F-43m", "property": "second-order optical susceptibility", "method": {"name": "r²SCAN perturbation theory to third order, for the electrons at low frequency with the ions held, on the structure from r²SCAN+rVV10", "program": "The DFT code, with our own scripts for the figures over directions", "known_error": "The error of these figures isn't known, since our tests against measurement counted no such run."}, "notes": ["The response has local fields but no excitons, and keeps r²SCAN's own gap, which is about 0.2 eV on its k-mesh, though a mesh can miss the band edges.", "A direction in square brackets is a lattice vector's."], "caution": "The crystal's structure or ground state is in some doubt; see the notes after the results.", "structure": {"cell": {"a": 6.083}, "sites": [["In", "4a", 0, 0, 0], ["As", "4c", 0.25, 0.25, 0.25]], "relaxed_in": "r²SCAN+rVV10", "starting_structure": "a measured one from the Crystallography Open Database"}, "values": {"powder_d_pm_per_V": null, "largest_d_with_pump_and_harmonic_polarised_alike_pm_per_V": null}, "ground_state": {"method": "r²SCAN+rVV10", "program": "dft", "energy_above_hull_meV_per_atom": 0, "magnetic_order": "none"}, "notes_on_the_results": {"notes": ["This run failed a check, so its figures are only in these notes, as calculated, and aren't given as values. In r²SCAN+rVV10 the gap is only 0.13 eV, which is too small for us to rely on a response of third order. In r²SCAN+rVV10 the least direct gap is only 0.13 eV, which is too small for us to rely on a response of third order.", "d = χ⁽²⁾/2 in pm/V, with x, y and z along a, b and c: d₁₄ = +487, and symmetry gives the rest.", "Kurtz and Perry's root mean square over orientations, as for a powder, is 412 pm/V. With the pump and its harmonic polarised alike, d reaches 563 pm/V, along [111].", "The electrons' refractive index at low frequency is 3.715. Miller's ratio, the powder's d over the cube of the mean susceptibility of 12.8, is 0.196 pm/V. The run bounds its own numerical error at 1.05 pm/V in an entry of d.", "The remaining notes are on the crystal's structure and ground state.", "In r²SCAN+rVV10, a gap as narrow as this crystal's is often half the real one, or less."]}, "run_times": {"this_property": ["r²SCAN DFPT Raman tensors and χ⁽²⁾ with their ground state (2 atoms, 6×6×6 k-mesh, 10×10×10 k-mesh for the field's response in a reduced basis): 67 s on 16 vCPUs (Intel Xeon)."]}}